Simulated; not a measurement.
{"formula": "MgAgAs", "space_group": "F-43m", "property": "plasma frequency and Fermi velocity", "method": {"name": "r²SCAN", "program": "The DFT code and BoltzTraP2 26.3.1", "known_error": "In our tests on 28 metals, its plasma frequencies missed the measured ones by 13% in the median and were mostly too high, most of all in the magnets Fe and FeSn, at 1.7 and 2.6 times the measured."}, "caution": "Some of these results are doubtful; see the notes after them.", "structure": {"cell": {"a": 6.285}, "sites": [["Mg", "4a", 0, 0, 0], ["Ag", "4b", 0.5, 0.5, 0.5], ["As", "4c", 0.25, 0.25, 0.25]], "relaxed_in": "r²SCAN", "starting_structure": "a calculated one from the Alexandria database"}, "values": {"plasma_frequency_eV": null, "rms_fermi_velocity_1e5_m_per_s": null, "resistivity_times_mean_free_path_1e-16_ohm_m2": null}, "ground_state": {"method": "r²SCAN", "program": "dft", "energy_above_hull_meV_per_atom": 57, "magnetic_order": "none"}, "notes_on_the_results": {"notes": ["BoltzTraP2 interpolated the bands from 286 irreducible k-points. The sums over the Fermi surface are at 300 K, without spin–orbit coupling. The plasma frequency is Drude's, unscreened. All electrons are taken to have one mean free path λ, which isn't calculated. Correlations that make electrons heavier are left out. The figures below failed a check, so they are only a guide, and aren't given as values.", "The plasma frequency is 0.19 eV in all directions. The root-mean-square velocity is 4.78 × 10⁵ m/s. On their own k-mesh, these sums have 0.001 states per eV and atom at the Fermi level.", "The resistivity times λ is 8300 × 10⁻¹⁶ Ω m² in all directions. A product of over 999 isn't given as a value, since it is only rough, and the k-mesh's noise can make it far too low.", "With under 0.02 states per eV and atom at the Fermi level the sums are unsure, since the k-meshes may miss or misjudge such small pockets of carriers. The valence and conduction bands overlap by next to nothing, if at all, so the number of carriers depends strongly on the temperature.", "A plasma frequency under 0.2 eV may be mostly the k-mesh's noise.", "The remaining notes are on the crystal's structure and ground state.", "The ground state's bands, in r²SCAN, touch or overlap only slightly, and that functional can close a real gap."]}, "run_times": {"this_property": ["r²SCAN single point with band energies, 5 runs (3 atoms, 9×9×9 k-mesh): from 9 s (bands at 56 k-points) to 12 s (bands at 320 k-points) on 4 vCPUs (AMD EPYC), summing to 52 s.", "BoltzTraP2, band interpolation and Boltzmann transport, 3 runs (3 atoms, 4 bands): from 8 s (120 irreducible k-points) to 9 s (286 irreducible k-points) on 4 vCPUs (AMD EPYC), summing to 26 s.", "Together these used 5.2 vCPU-minutes."]}}